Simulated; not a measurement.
{"property": "core-level binding energies and their shifts (XPS)", "surface": "Si(100)-(2×1), with one H on each dimer atom", "species": "What this step leaves on the surface.", "step": "Ligand exchange on a hydrogen-ended face, on Si(100)-(2×1), with one H on each dimer atom: ZrCp(NMe₂)₃ binds at Si–H and loses NMe₂ as HNMe₂", "equation": "Si–H* + ZrCp(NMe₂)₃ → Si–Zr(C₅H₅)(NMe₂)₂* + HNMe₂", "notation": "A star marks what is bound to the surface. Cp is cyclopentadienyl and NMe₂ is dimethylamido.", "molecules": ["ZrCp(NMe₂)₃, (cyclopentadienyl)tris(dimethylamido)zirconium", "HNMe₂, dimethylamine"], "structure_from": "r²SCAN+rVV10 in our DFT code relaxed it, after a search with a learned potential. In that functional the step's energy is -0.24 eV, where a negative one is downhill. That doesn't show that the step occurs, and the product may have lower forms.", "series": ["Core levels after a step on several surfaces: ZrCp(NMe₂)₃ binds at X–H and loses NMe₂ as HNMe₂, changing the surface", "Core levels after a step on Si(100)-(2×1), with one H on each dimer atom: M(C₅H₅)(NMe₂)₃ binds at Si–H and loses NMe₂ as HNMe₂, changing the central atom M", "Core levels after a step on Si(100)-(2×1), with one H on each dimer atom: a precursor of Zr binds at Si–H and loses NMe₂ as HNMe₂, changing the rest of the precursor"], "slab": "The slab was cut from the bulk crystal, with 7 atomic layers and an H-capped back. The lowest 2 layers and their H are held. Here its cell has 56 Si, 40 H, Zr, 9 C and 2 N in all, on 1.18 nm², which makes 0.85 of the added species per nm². This is the flat monohydride, whereas a wafer that was last cleaned in HF is rougher and richer in H.", "definition": "A binding energy is the energy that takes one electron out of that atom's core shell, with the other electrons relaxed and the nuclei held, as in the main line of an X-ray photoelectron spectrum (XPS). It counts from the clean face's vacuum level, with the substrate's own lines held where they are on the clean face, as spectra are aligned in practice. A measured spectrum counts from the sample's Fermi level, and so lies several eV lower, so it's the distances between the lines here, the substrate's included, that compare with one. A shift is this line less the other, so that a positive one is a higher binding energy. Its initial-state part is the change in the depth of the shell's Kohn–Sham level without a hole, and its final-state part is the rest, which is negative where the hole is better screened. Satellites, multiplets and vibrations are left out.", "method": "Plane-wave PAW DFT in VASP 6.6.1, in r²SCAN, HSE06 and PBEsol, all on that one structure, with a cutoff of 450 eV, real-space projectors, Gaussian smearing of 0.05 eV, a shifted 2×2 mesh, and the Coulomb kernel cut off across the vacuum. The PAW files are Si_GW, H, Zr_sv, C and N_GW. Each energy is the difference of two self-consistent total energies, with and without the hole (ΔSCF). The hole is spherical and has no spin, and the rest of the core is frozen. The runs have no spin. The electron leaves the slab. Our own classical correction turns the thin slab, with a hole in every cell, into a thick solid with one hole. It treats the hole as a charge in a layered dielectric (after Komsa and Pasquarello, Phys. Rev. Lett. 110, 095505, 2013), whose permittivity is the slab's own answer to a field in r²SCAN. With a hole the bands' fillings are held, with few or no empty bands, so VASP's warnings of too few bands and of their order are expected. The energy is minimised until a step gains under 3 meV, or for at most 16 steps (twice, if those still gain over 30), in PBEsol from the ground state's orbitals, and then in each other functional from the last one's. That aims at the state which grows out of the ground state, though where the hole pulls an empty level down, electrons can drift into it. HSE06 took one point of that mesh, plus r²SCAN's change from there to the whole mesh. Charges are Bader's, from critic2, and count the hole's own. They're only a rough guide to a shift, since a hole makes its atom's basin swell, and the border between two atoms of one element moves easily. So a species' gain of Bader electrons overstates what the hole draws from the slab, most of all where its atom is bonded to the surface. A bond here is a distance within about 0.4 Å of the sum of two covalent radii.", "scale": "The calculation gives only differences, so each functional is made to match one measured line of each element, which no shift depends on: Zr 3d5/2 at 178.8 eV from the Fermi level in zirconium (as given by the X-Ray Data Booklet), with HSE06 made to match r²SCAN on ZrCl4 gas instead; N 1s at 405.52 eV in NH3 gas (as given by Jana and Herbert, 2023); C 1s at 290.84 eV in CH4 gas (as given by Wang and Chong, 2025); Si 2p3/2 at 107.1 eV in SiH4 gas (our estimate from the 107.3 eV that Ozaki et al., 2016 give for Si 2p, which we take for the doublet's centre). ", "known_errors": "Our lab check was on bare and ended faces of Si, Ge, diamond and SiC, small organic molecules on Si and Ge, and bare III–V faces. r²SCAN missed 31 measured shifts between two lines of one element in one sample by 0.12 eV on average, or 25% of their mean size (HSE06 by 0.12 eV and PBEsol by 0.14 eV), and by 0.6 at most, and had the right sign in 24 of the 25 of 0.2 eV or more. It missed 6 distances between lines of unlike elements by 0.17 eV on average, or 0.06% (HSE06 by 0.16 eV and PBEsol by 0.24 eV), and by 0.3 at most. In a change of those from one species or surface to another it missed by 0.23 eV, or 25% of the changes' mean size. That met our own marks. It had no case like this one, with such a species on this sort of substrate, so these values' errors may be larger. A transition metal's own line in a compound is less sure: r²SCAN missed 6 measured shifts of Ti, Cr, Fe and Co between gases by 0.45 eV on average, or 18% (HSE06 by 0.30 eV). The scale of Zr is set in a metallic crystal, and carries over to other materials less well. On such scales r²SCAN's binding energies of gases were off from measurements by -0.1 to +0.1 eV for Sn, -1.2 to -0.3 eV for Ti, -1.1 to -0.3 eV for Cr, +0.3 to +0.4 eV for Fe and +0.2 to +0.9 eV for Co (at most 0.3%), and no other element was tested. A distance between such a line and another element's has that error too, and shifts between like compounds should be surer. On the molecules by which we chose the PAW files, r²SCAN's shifts differed on average from those of all-electron PySCF, whose whole core relaxes, by 0.05 eV for Zr (2%; 4 molecules; 0.05 eV in the final-state part alone), 0.04 eV for N (1%; 8 molecules; 0.02 eV in the final-state part alone), 0.05 eV for C (1%; 10 molecules; 0.03 eV in the final-state part alone) and 0.18 eV for Si (7%; 6 molecules; 0.11 eV in the final-state part alone). In tests on a few insulators and semiconductors, a line moved by 0.03 eV on average and 0.16 at most with the holes twice as far apart, at the same coverage (21 holes, in PBEsol); by 0.03 eV on average and 0.10 at most with a thicker slab (9 holes, in PBEsol); by 0.01 eV on average and 0.08 at most with a finer k-mesh (15 holes, in PBEsol); by 0.03 eV on average and 0.13 at most with a cutoff of 600 eV and exact projectors (9 holes, in r²SCAN). No shift of a surface species from a free molecule was checked against measurements, and such a one also has the error of the face's vacuum level. The lines are for this coverage, and include the field of the species in the other cells. In three PBEsol tests outside metals, a quarter of the coverage moved a line by 0.14 to 0.37 eV, or 14 to 27% of the species' change to the vacuum level. A line also depends on its structure: bonds 0.02 Å shorter moved one molecule's Hf 4f by 0.22 eV.", "substrate": {"about": "Its own lines are of a hole on one atom near the clean slab's middle, which is only 4 Å under its outermost atoms, moved by their initial-state shifts to the mean of that element's atoms there.", "binding_energy_eV": {"Si 2p3/2": {"r²SCAN": 103.85, "HSE06": 103.91, "PBEsol": 103.99}}, "standard_deviation_of_those_atoms'_levels_in_r²SCAN_eV": {"Si": 0.17}, "electronic_permittivity_in_the_slab's_middle_in_r²SCAN": 11.6, "change_of_the_vacuum_level_from_the_clean_face's_in_r²SCAN_eV": -0.9}, "lines": [{"line": "Zr 3d5/2", "atom": "Zr1", "which_is": "Zr in C9H17N2Zr, bonded to 2 N and 5 C, and to Si of the surface", "atoms_like_it_with_itself": 1, "bond_lengths_ang": {"N": [2.01, 2.05], "C": [2.5, 2.51, 2.52, 2.56, 2.57], "surface Si": [2.86]}, "height_over_the_clean_face's_outermost_heavy_atom_ang": 2.9, "binding_energy_eV": {"r²SCAN": 185.25, "HSE06": 185.13, "PBEsol": 185.0}, "shifts": [{"from": "free ZrCp(NMe2)3's Zr bonded to 3 N and 5 C", "eV": {"r²SCAN": -0.21, "HSE06": -0.27, "PBEsol": -0.19}, "initial-state_part_in_r²SCAN_eV": 1.23, "final-state_part_in_r²SCAN_eV": -1.44}], "in_r²SCAN": {"bader_charge_without_and_with_the_hole_e": [2.11, 1.87], "species'_gain_of_bader_electrons_with_the_hole": 0.44, "correction_for_the_hole's_images_already_included_eV": 3.08}}, {"line": "N 1s", "atom": "N2", "which_is": "N in C9H17N2Zr, bonded to 2 C and Zr", "atoms_like_it_with_itself": 2, "bond_lengths_ang": {"C": [1.45, 1.45], "Zr": [2.05]}, "height_over_the_clean_face's_outermost_heavy_atom_ang": 3.4, "binding_energy_eV": {"r²SCAN": 402.74, "HSE06": 402.74, "PBEsol": 402.92}, "shifts": [{"from": "free ZrCp(NMe2)3's N bonded to 2 C and Zr (the mean of 3 such atoms, at 402.79 eV in r²SCAN, which lie from 402.59 to 402.92)", "eV": {"r²SCAN": -0.05, "HSE06": -0.07, "PBEsol": -0.07}, "initial-state_part_in_r²SCAN_eV": 1.27, "final-state_part_in_r²SCAN_eV": -1.32}], "in_r²SCAN": {"bader_charge_without_and_with_the_hole_e": [-1.28, -1.2], "species'_gain_of_bader_electrons_with_the_hole": 0.2, "range_of_the_like_atoms'_initial-state_shifts_from_this_one_eV": [0.0, 0.27], "correction_for_the_hole's_images_already_included_eV": 3.14}}, {"line": "C 1s", "atom": "C3", "which_is": "C in C9H17N2Zr, bonded to 3 H and N", "atoms_like_it_with_itself": 4, "bond_lengths_ang": {"H": [1.09, 1.1, 1.1], "N": [1.45]}, "height_over_the_clean_face's_outermost_heavy_atom_ang": 3.7, "binding_energy_eV": {"r²SCAN": 290.56, "HSE06": 290.56, "PBEsol": 290.52}, "shifts": [{"from": "free ZrCp(NMe2)3's C bonded to 3 H and N", "eV": {"r²SCAN": -0.25, "HSE06": -0.25, "PBEsol": -0.28}, "initial-state_part_in_r²SCAN_eV": 0.97, "final-state_part_in_r²SCAN_eV": -1.22}], "in_r²SCAN": {"bader_charge_without_and_with_the_hole_e": [0.37, -0.75], "species'_gain_of_bader_electrons_with_the_hole": 0.15, "range_of_the_like_atoms'_initial-state_shifts_from_this_one_eV": [-0.07, 0.34], "correction_for_the_hole's_images_already_included_eV": 3.19}}, {"line": "C 1s", "atom": "C4", "which_is": "C in C9H17N2Zr, bonded to H, 2 C and Zr", "atoms_like_it_with_itself": 5, "bond_lengths_ang": {"H": [1.08], "C": [1.41, 1.42], "Zr": [2.51]}, "height_over_the_clean_face's_outermost_heavy_atom_ang": 3.8, "binding_energy_eV": {"r²SCAN": 289.7, "HSE06": 289.8, "PBEsol": 289.74}, "shifts": [{"from": "free ZrCp(NMe2)3's C bonded to H, 2 C and Zr", "eV": {"r²SCAN": -0.13, "HSE06": -0.15, "PBEsol": -0.15}, "initial-state_part_in_r²SCAN_eV": 1.03, "final-state_part_in_r²SCAN_eV": -1.16}], "in_r²SCAN": {"bader_charge_without_and_with_the_hole_e": [-0.17, -1.3], "species'_gain_of_bader_electrons_with_the_hole": 0.19, "range_of_the_like_atoms'_initial-state_shifts_from_this_one_eV": [-0.09, 0.06], "correction_for_the_hole's_images_already_included_eV": 3.22}}, {"line": "Si 2p3/2", "atom": "Si5", "which_is": "surface Si bonded to 3 Si, and to Zr of the species", "atoms_like_it_with_itself": 1, "bond_lengths_ang": {"Si": [2.39, 2.39, 2.42], "species Zr": [2.86]}, "height_over_the_clean_face's_outermost_heavy_atom_ang": 0.2, "binding_energy_eV": {"r²SCAN": 103.49, "HSE06": 103.59, "PBEsol": 103.7}, "shifts": [{"from": "the substrate's own line", "eV": {"r²SCAN": -0.36, "HSE06": -0.32, "PBEsol": -0.29}, "initial-state_part_in_r²SCAN_eV": -0.36, "final-state_part_in_r²SCAN_eV": 0.0}], "in_r²SCAN": {"bader_charge_without_and_with_the_hole_e": [-0.15, -1.3], "correction_for_the_hole's_images_already_included_eV": 2.66}}], "agreement_of_the_functionals": {"shifts_whose_sign_they_agree_on": 4, "shifts_whose_sign_they_disagree_on": 0, "other_shifts_within_0.1_eV_of_zero_in_one_or_more": 1, "their_mean_span": "0.04 eV, or 21% of the shifts' mean size"}, "clean_face's_top_atoms'_binding_energies_in_r²SCAN_eV": ["Si bonded to H and 3 Si, 0.0 Å deep: 104.12", "Si bonded to 4 Si, 1.2 Å deep: 103.87"], "structure": {"about": "In Å, with z along the outward normal. The atoms with lines are numbered, and the rest of the species and the slab's nearest atoms follow.", "cell_ang": [[10.872, 0.0, 0.0], [0.0, 10.872, 0.0], [0.0, 0.0, 25.0]], "atoms": ["Zr1 0.00 0.00 0.00", "N2 -1.97 -0.26 0.50", "C3 -2.50 -1.59 0.73", "C4 1.22 -2.03 0.84", "Si5 0.15 -0.90 -2.71", "C 0.63 -1.42 1.96", "C 1.27 -0.17 2.17", "C 2.28 -0.03 1.18", "C 2.24 -1.17 0.36", "H -0.18 -1.82 2.55", "H 1.03 0.54 2.94", "H 2.94 0.81 1.05", "H 2.89 -1.36 -0.49", "H 0.95 -2.99 0.41", "C -2.92 0.76 0.91", "H -3.85 0.68 0.34", "H -3.18 0.64 1.98", "H -2.51 1.76 0.77", "H -3.43 -1.74 0.16", "H -2.73 -1.75 1.79", "H -1.80 -2.36 0.40", "C 0.99 3.06 0.77", "N 0.30 1.98 0.11", "C -0.51 2.44 -1.00", "H 1.58 2.68 1.60", "H 0.28 3.80 1.16", "H 1.67 3.59 0.08", "H -1.27 3.16 -0.69", "H 0.09 2.89 -1.80", "H -1.06 1.59 -1.46", "H 2.28 -3.16 -1.65", "H 2.52 2.15 -1.54", "H -3.35 -8.41 -1.55", "H -3.00 -3.30 -1.56", "Si -1.60 -1.79 -4.09", "Si 1.05 0.82 -4.11", "Si 1.82 -2.63 -2.98", "H -0.50 -5.59 -1.55", "H 4.95 -0.26 -1.56", "Si -0.89 -5.29 -2.96", "Si -1.81 -7.12 -4.14", "Si 2.85 1.79 -2.96", "Si -3.65 -8.03 -2.96", "Si 4.56 0.10 -2.96"]}, "run_times": ["the ground state of a slab in VASP, in PBEsol and then r²SCAN, with its answer to a field (108 atoms): 617 s on 16 vCPUs (AMD EPYC).", "the ground state of a slab in VASP, in PBEsol and then r²SCAN and then HSE06 (108 atoms): 839 s on 16 vCPUs (AMD EPYC).", "a core hole of a slab in VASP, in PBEsol and then r²SCAN, 5 runs (108 atoms): 264 to 452 s each on 16 vCPUs (AMD EPYC, Intel Xeon).", "a core hole of a slab in VASP, in PBEsol and then r²SCAN and then HSE06, 5 runs (108 atoms): 468 to 523 s each on 16 vCPUs (AMD EPYC)."]}